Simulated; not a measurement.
{"material": "amorphous SiO₂/largely crystalline HfO₂ with an oxide layer of 75% Mg and 25% Zr", "family": "dipole layers between amorphous silica and largely crystalline hafnia", "design": {"dopant": "Zr", "codopant": "Mg", "share": 75}, "added_cations_1e14_per_cm2": {"Mg": 5.44, "Zr": 1.81}, "method": "Learned potentials made this structure. NEP89 quenched the two films, and PET-MAD relaxed them, and then, with every mass set to 25 u, melted the middle of the stack at 5000 K, held it at 3200 K for 4.5 ps, cooled it to 1400 K in 9 ps and then to 100 K, and relaxed it. r²SCAN at 500 eV (PAW, Γ point, dipole correction) then relaxed it for up to 12 steps, towards 0.12 eV/Å. Atoms tagged 0 stayed where the potentials put them, and those tagged 2 moved as one body. The undoped stacks' and crystalline oxides' values were calculated beforehand in the DFT code, with the same PAW files. A threshold shift is the vacuum step of a blank, which is the same stack with a layer of HfO₂, less this stack's.", "check_against_measurements": "This method missed its check: for six elements, differences between mean shifts were 0.32 V off, where 0.25 was allowed and predicting no change gives 0.44. That supports a large change's direction, and not its size. The other quantities are unchecked. No measured shift was compared for Zr.", "limits": "There is no silicon channel, gate metal or fixed charge, and the layer was put at the interface by hand. The potentials have no explicit long-range electrostatics. PET-MAD's energies favour large dipoles more than r²SCAN's do, so it probably exaggerates differences between layers. The slab's free faces can set its gap. The melt's height is fixed by an assumed volume for each oxide, which the added thickness mostly repeats.", "note": "This is one small glass. Its step scatters from glass to glass by 0.6 to 1.2 V, depending on the layer, so only the mean of many is a prediction. A state's shares are as the DFT code divides it among the atoms, and another division would give other shares.", "zero_of_the_shifts": "The blank only adds HfO₂ to HfO₂, which should shift nothing, yet its vacuum step lies 0.26 ± 0.05 V from that of the stack with no layer, for an unknown cause. So the zero of these shifts is unsure by about that much, and those from the blank were mostly more negative than the measured ones. This layer's mean shift is negative from the blank and positive from the stack with no layer, so the calculation doesn't show which way it moves a threshold.", "threshold_shift_of_all_cells_V": {"mean": -0.155, "standard_error": 0.074, "cells": 128, "mean_from_the_stack_with_no_layer": 0.11}, "r2SCAN": {"vacuum_step_hafnia_less_silica_eV": -0.445, "slab_gap_eV": 4.073, "highest_filled_state_shares": {"O": 0.95, "Si": 0.0, "Hf": 0.05, "Mg": 0.0, "Zr": 0.0}, "lowest_empty_state_shares": {"O": 0.54, "Si": 0.06, "Hf": 0.25, "Mg": 0.09, "Zr": 0.05}, "threshold_shift_V": -0.845, "largest_force_left_eV_per_angstrom": 0.067, "dopants": {"Mg": {"effective_coordination_number": 4.39, "oxygen_bond_angstrom": 2.064, "share_of_its_oxygens_on_Si": 0.67, "share_of_its_oxygens_on_Hf": 0.62}, "Zr": {"effective_coordination_number": 4.72, "oxygen_bond_angstrom": 2.054, "share_of_its_oxygens_on_Si": 0.27, "share_of_its_oxygens_on_Hf": 0.82}}, "Si_O_Si_bridges": 39, "oxygens_on_one_Si": 18, "O_O_bonds": 0}, "structure_from_the_learned_potentials": {"cell_angstrom": [10.5, 10.5, 28.0], "elements": "O Si O Si O O O Si Si Si Si O O O O O O O Si O O O O O O O O Si Si O O O Si Si Si Si O O O O O Si O Si Si O O Si O O O Si Si Si O O Si O O O O O O O O O O Si Si O O Si O O O Hf Hf O O O O Hf Hf O O Hf O O O Hf Hf O Hf O O O O O O Hf Hf Hf O Hf Hf O O O O O O O O O Hf Hf Hf O O O O Hf Hf O O O Hf O O Hf O Hf Hf O Hf O O O O Hf O O O O O O O O O O O Mg Zr Mg Zr O Mg O Mg Mg Mg O", "tags": "000111001000100001110011001000101100001100001110000111111100111110111110122111221122221221111121112222111211111111122221222222111121212122122222111111111111111111", "positions_angstrom": [[5.39, 8.342, 5.789], [2.246, 3.444, 5.873], [2.34, 6.485, 7.857], [3.67, 8.515, 11.004], [9.026, 5.465, 10.458], [6.07, 7.167, 12.796], [1.194, 2.421, 5.155], [0.856, 8.887, 6.371], [8.993, 4.196, 9.452], [4.861, 2.137, 6.487], [2.404, 6.354, 6.228], [0.125, 1.775, 7.48], [9.728, 9.781, 10.213], [1.341, 10.381, 5.934], [5.27, 7.155, 8.105], [6.27, 3.005, 6.499], [5.158, 4.375, 8.348], [3.635, 3.362, 10.386], [0.578, 8.638, 15.329], [3.372, 3.363, 15.201], [3.773, 2.955, 5.58], [7.704, 4.504, 8.383], [7.46, 0.49, 10.377], [4.272, 2.263, 12.859], [3.962, 6.274, 5.859], [1.108, 8.76, 7.969], [2.526, 8.45, 9.818], [6.443, 4.4, 7.352], [5.823, 9.786, 6.403], [7.312, 9.922, 5.814], [8.585, 2.847, 10.252], [1.628, 7.661, 5.633], [2.116, 3.399, 14.125], [7.444, 3.498, 13.653], [0.986, 2.712, 8.46], [5.941, 8.342, 8.96], [6.418, 5.698, 6.36], [5.719, 9.681, 8.031], [3.392, 9.927, 11.69], [1.48, 2.095, 16.943], [4.353, 1.982, 8.039], [0.433, 1.247, 5.977], [5.031, 0.62, 5.929], [8.786, 10.09, 6.366], [9.813, 9.359, 11.824], [5.116, 8.458, 10.32], [3.498, 7.182, 11.94], [1.553, 7.498, 8.87], [9.752, 8.802, 6.104], [9.444, 0.815, 5.515], [1.853, 4.984, 5.538], [3.918, 3.593, 11.984], [10.11, 6.406, 11.218], [4.734, 6.353, 12.743], [8.797, 10.147, 12.767], [1.571, 1.978, 13.651], [7.317, 2.051, 10.846], [4.958, 4.848, 12.09], [0.121, 3.906, 9.108], [8.699, 10.322, 7.982], [7.513, 8.467, 9.377], [2.57, 4.2, 12.743], [8.558, 3.21, 14.869], [0.57, 6.829, 9.929], [1.518, 1.672, 9.559], [2.088, 3.343, 7.472], [0.299, 5.804, 12.549], [8.276, 9.919, 9.468], [4.726, 3.057, 9.225], [1.08, 4.417, 14.829], [7.266, 2.354, 12.476], [5.295, 6.881, 6.503], [8.59, 10.454, 18.82], [7.769, 0.358, 22.841], [7.44, 9.108, 21.027], [4.72, 5.515, 18.724], [4.835, 1.757, 14.879], [0.835, 7.409, 19.148], [10.209, 0.362, 22.79], [4.912, 9.114, 20.831], [8.088, 5.87, 15.709], [1.885, 3.97, 17.369], [1.078, 3.857, 21.316], [2.518, 3.856, 22.842], [4.959, 7.362, 22.789], [8.914, 5.608, 22.416], [6.659, 2.32, 17.321], [7.768, 3.857, 22.845], [2.191, 2.107, 21.028], [7.296, 0.411, 17.457], [7.185, 7.206, 17.089], [0.748, 5.74, 17.166], [7.553, 4.033, 16.532], [3.552, 7.33, 18.924], [2.519, 0.356, 22.842], [8.01, 4.906, 13.123], [1.211, 9.989, 14.736], [0.976, 0.07, 19.044], [7.441, 2.109, 21.029], [3.663, 5.607, 22.417], [3.664, 9.106, 22.416], [6.328, 3.859, 21.317], [1.626, 7.407, 15.214], [10.042, 5.652, 18.744], [10.036, 9.192, 18.753], [2.191, 9.108, 21.028], [5.938, 5.432, 16.965], [6.154, 9.133, 17.309], [8.864, 7.452, 18.125], [0.889, 4.114, 19.11], [0.718, 8.964, 16.983], [6.407, 0.425, 15.181], [5.985, 2.554, 10.114], [3.537, 3.665, 18.515], [4.919, 2.142, 18.677], [1.077, 0.358, 21.317], [8.914, 2.108, 22.418], [10.209, 3.863, 22.786], [10.163, 2.115, 20.832], [6.106, 7.181, 18.985], [7.769, 7.357, 22.842], [1.078, 7.358, 21.314], [8.914, 9.107, 22.417], [2.518, 7.356, 22.84], [10.162, 9.117, 20.83], [10.162, 5.616, 20.831], [4.664, 9.1, 18.757], [6.894, 8.182, 15.191], [6.03, 0.391, 19.164], [2.145, 7.293, 17.414], [2.191, 5.606, 21.028], [2.302, 0.198, 13.251], [6.328, 7.358, 21.316], [3.9, 0.011, 14.446], [6.328, 0.357, 21.316], [6.097, 3.559, 14.668], [7.441, 5.607, 21.03], [10.21, 7.363, 22.787], [3.447, 9.013, 16.979], [3.664, 2.107, 22.418], [4.913, 2.113, 20.834], [4.958, 3.862, 22.789], [4.959, 0.359, 22.788], [4.912, 5.616, 20.832], [9.607, 8.305, 14.781], [0.865, 9.785, 11.997], [5.931, 3.91, 19.249], [8.649, 4.466, 18.043], [9.414, 7.78, 11.794], [8.84, 0.031, 16.214], [3.313, 5.638, 17.017], [9.795, 4.778, 14.082], [2.216, 0.351, 17.44], [4.524, 4.975, 15.541], [8.101, 9.774, 14.612], [3.976, 6.164, 14.172], [1.975, 6.136, 13.69], [4.231, 1.413, 16.79], [1.35, 10.356, 10.027], [5.049, 9.313, 15.564], [7.513, 6.671, 13.923], [3.553, 0.351, 18.947]]}, "structure_after_r2SCAN": {"cell_angstrom": [10.5, 10.5, 28.0], "elements": "O Si O Si O O O Si Si Si Si O O O O O O O Si O O O O O O O O Si Si O O O Si Si Si Si O O O O O Si O Si Si O O Si O O O Si Si Si O O Si O O O O O O O O O O Si Si O O Si O O O Hf Hf O O O O Hf Hf O O Hf O O O Hf Hf O Hf O O O O O O Hf Hf Hf O Hf Hf O O O O O O O O O Hf Hf Hf O O O O Hf Hf O O O Hf O O Hf O Hf Hf O Hf O O O O Hf O O O O O O O O O O O Mg Zr Mg Zr O Mg O Mg Mg Mg O", "tags": "000111001000100001110011001000101100001100001110000111111100111110111110122111221122221221111121112222111211111111122221222222111121212122122222111111111111111111", "positions_angstrom": [[5.39, 8.342, 5.789], [2.246, 3.444, 5.873], [2.34, 6.485, 7.857], [3.68, 8.563, 10.93], [9.021, 5.427, 10.431], [6.164, 7.13, 12.555], [1.194, 2.421, 5.155], [0.856, 8.887, 6.371], [8.991, 4.164, 9.43], [4.861, 2.137, 6.487], [2.404, 6.354, 6.228], [0.125, 1.775, 7.48], [9.759, 9.713, 10.187], [1.341, 10.381, 5.934], [5.27, 7.155, 8.105], [6.27, 3.005, 6.499], [5.158, 4.375, 8.348], [3.594, 3.355, 10.3], [0.657, 8.538, 15.11], [3.409, 3.231, 15.022], [3.773, 2.955, 5.58], [7.704, 4.504, 8.383], [7.453, 0.433, 10.319], [4.338, 2.272, 12.707], [3.962, 6.274, 5.859], [1.108, 8.76, 7.969], [2.578, 8.412, 9.746], [6.443, 4.4, 7.352], [5.823, 9.786, 6.403], [7.312, 9.922, 5.814], [8.585, 2.788, 10.175], [1.628, 7.661, 5.633], [2.133, 3.299, 13.98], [7.53, 3.394, 13.553], [0.986, 2.712, 8.46], [5.941, 8.342, 8.96], [6.418, 5.698, 6.36], [5.719, 9.681, 8.031], [3.306, 10.034, 11.438], [1.468, 1.939, 16.642], [4.353, 1.982, 8.039], [0.433, 1.247, 5.977], [5.031, 0.62, 5.929], [8.786, 10.09, 6.366], [9.82, 9.259, 11.787], [5.153, 8.511, 10.328], [3.522, 7.268, 11.914], [1.553, 7.498, 8.87], [9.752, 8.802, 6.104], [9.444, 0.815, 5.515], [1.853, 4.984, 5.538], [3.934, 3.598, 11.874], [10.104, 6.357, 11.192], [4.805, 6.365, 12.591], [8.822, 10.138, 12.662], [1.593, 1.907, 13.411], [7.326, 1.989, 10.78], [4.941, 4.88, 11.889], [0.121, 3.906, 9.108], [8.699, 10.322, 7.982], [7.526, 8.423, 9.335], [2.592, 4.188, 12.655], [8.586, 3.083, 14.799], [0.577, 6.829, 9.929], [1.507, 1.665, 9.557], [2.088, 3.343, 7.472], [0.323, 5.783, 12.506], [8.304, 9.865, 9.452], [4.734, 3.049, 9.204], [1.099, 4.243, 14.764], [7.31, 2.242, 12.406], [5.295, 6.881, 6.503], [8.552, 10.386, 18.733], [7.743, 0.184, 22.553], [7.415, 8.934, 20.74], [4.696, 5.356, 18.459], [4.931, 1.648, 14.678], [0.82, 7.261, 18.886], [10.184, 0.188, 22.502], [4.886, 8.94, 20.543], [8.19, 5.736, 15.514], [1.856, 3.83, 17.05], [1.053, 3.684, 21.028], [2.492, 3.682, 22.555], [4.934, 7.188, 22.502], [8.889, 5.434, 22.128], [6.63, 2.143, 17.063], [7.743, 3.684, 22.557], [2.166, 1.934, 20.74], [7.299, 0.246, 17.316], [7.195, 7.072, 16.87], [0.713, 5.625, 16.869], [7.51, 3.893, 16.416], [3.536, 7.177, 18.68], [2.493, 0.183, 22.554], [8.101, 4.783, 13.003], [1.352, 9.963, 14.744], [0.934, -0.077, 18.732], [7.415, 1.935, 20.741], [3.638, 5.433, 22.129], [3.638, 8.932, 22.128], [6.303, 3.685, 21.03], [1.704, 7.321, 14.95], [10.051, 5.532, 18.48], [9.966, 9.09, 18.469], [2.165, 8.934, 20.74], [5.95, 5.31, 16.706], [6.158, 8.979, 17.068], [8.849, 7.325, 17.901], [0.879, 3.974, 18.799], [0.713, 8.745, 16.762], [6.495, 0.308, 14.993], [5.981, 2.531, 10.094], [3.52, 3.501, 18.193], [4.851, 1.976, 18.407], [1.052, 0.184, 21.029], [8.889, 1.934, 22.13], [10.184, 3.689, 22.499], [10.138, 1.941, 20.544], [6.093, 7.01, 18.716], [7.744, 7.184, 22.554], [1.053, 7.184, 21.026], [8.888, 8.934, 22.129], [2.493, 7.182, 22.552], [10.137, 8.943, 20.543], [10.137, 5.442, 20.543], [4.62, 8.962, 18.487], [6.95, 8.026, 14.957], [5.967, 0.215, 18.895], [2.142, 7.14, 17.182], [2.165, 5.432, 20.74], [2.318, 0.133, 13.137], [6.303, 7.184, 21.028], [4.014, -0.095, 14.141], [6.302, 0.183, 21.028], [6.137, 3.48, 14.5], [7.416, 5.433, 20.742], [10.184, 7.189, 22.499], [3.456, 8.846, 16.701], [3.638, 1.933, 22.13], [4.888, 1.939, 20.546], [4.933, 3.688, 22.501], [4.934, 0.185, 22.5], [4.887, 5.442, 20.545], [9.734, 8.234, 14.446], [0.89, 9.583, 12.005], [5.906, 3.743, 18.944], [8.606, 4.34, 17.897], [9.335, 7.704, 11.736], [8.883, -0.387, 16.201], [3.304, 5.493, 16.756], [9.783, 4.836, 14.237], [2.16, 0.185, 17.126], [4.562, 4.848, 15.316], [8.136, 9.625, 14.477], [4.097, 6.141, 14.029], [2.071, 6.101, 13.455], [4.223, 1.214, 16.506], [1.453, 10.348, 10.05], [5.062, 9.176, 15.328], [7.584, 6.562, 13.681], [3.501, 0.19, 18.657]]}, "run_times": ["melt and quench of 2 cells with the learned potential PET-MAD, 64 runs (162 atoms): 2,016 to 4,498 s each on 4 vCPUs (AMD EPYC, Intel Xeon).", "r²SCAN relaxation, 128 runs (162 atoms): 100 to 1,011 s each on 16 vCPUs (AMD EPYC, Intel Xeon).", "HSE06 single point, 4 runs (162 atoms): 415 to 846 s each on 16 vCPUs (AMD EPYC, Intel Xeon)."]}